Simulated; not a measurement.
{"step": "AlH3(N(CH3)3)* → AlH3* + N(CH3)3*", "covered_by": "hfac*, 2 in the cell, or 1.1 a nm²", "abbreviations": {"hfac": "hexafluoroacetylacetonate, C5HO2F6"}, "face": "θ-CuAl₂(001)", "about": "Part of a network of reactions for the thermal atomic layer deposition of CuAl2 on itself. The slab was cut from the crystal at rev-vdW-DF2's lattice (a = 6.044, c = 4.870 Å), and is 7.1 Å thick, with its lowest 55% of atoms held and Al outermost. In rev-vdW-DF2 it had the lowest surface energy of 29 endings of 9 low-index faces that aren't polar, each in its smallest cell, at chemical potentials midway between those of the film's equilibria with its two neighbouring solids. In rev-vdW-DF2's tests of this slab with Cl, CO and an adatom, a finer k-mesh than the energies' moved an energy of adsorption by up to 0.07 eV (5.8%), a wider cell (where the site was the same) by 0.02 eV (1.8%), and more held layers by 0.10 eV (8.0%), where the percentages are of those energies' mean size. The film is taken to be this form of the crystal, though it may grow in another, or be amorphous.", "method": "Plane-wave PAW DFT in our DFT code. rev-vdW-DF2 made the structures and vibrations, from starts that learned potentials proposed, and r²SCAN+rVV10, optB88-vdW and RPBE are single points on those structures. optB88-vdW is close kin to rev-vdW-DF2, so their agreement shows little. RPBE has no dispersion, so it binds large fragments too weakly, to the slab and to each other. A star marks what is adsorbed. Energies are electronic, with no zero-point energy unless they say so. PET-MAD ran with D3 dispersion. The slab is Al80Cu30, with its lowest 60 atoms held, in a cell of 1.83 nm² by 25 Å, with a dipole correction. Its k-mesh is 2×2 shifted for structures and 3×3 for energies, which are extrapolated from a Gaussian smearing of 0.2 eV. Each energy had a search for lower electronic states. rev-vdW-DF2's also tested for a magnet, and the other methods have spin only where it found one. In a bond or a structure the slab's atoms are marked (s) and the layer's (l), and z is from the slab's highest atom under the layer alone. Atoms count as bonded within 1.22 times the sum of their covalent radii plus 0.1 Å, and hollows of different stacking aren't told apart. Wavenumbers are with the slab held still, so by the reduced mass the stretch of a bond to one of its atoms is too low, by up to about half where that atom is much the lighter. The layer is held still too, so the stretch of a heavy atom's bond to one of its light atoms can be several times too low. The layer's copies are spectators, and whatever the equation names is added to them. Every structure has that same count, which stay whole on the slab but are arranged anew, and its energy is taken against the layer alone, as its own search arranged it, which needn't be the lowest way. What is added can squeeze the spectators into the rest of a small cell, which can cost more than on a wide face at this coverage. Only a metal atom that is added, bare or in a complex, may bond to spectators, and not if one of its ligands is their like. Any other bond to one counts as another species, and so as another step. Whether such a layer would form, or last at a process's temperature, isn't tested here. Each reactant and product is at its lowest found, in a cell of its own with the whole layer. But AlH3(N(CH3)3)* was sought by landing the free molecule, so a lower form may lie behind a barrier. A path may pass through such a form, and the values still count from the given one.", "the_layer_alone_in_rev-vdW-DF2": {"copies_by_their_bonds": {"C to 1 Al; O to 1 Al; O to 2 Al": 2}}, "search": "The learned potential PET-MAD began 18 scans and 40 guesses with the bonds half made, tried tops in 64 further arrangements of the spectators, and refined the lowest. DFT tried 3 of its lowest paths, and a lower one may exist. Moves between sites, of the spectators too, are taken to be faster than the step.", "known_errors": ["Against 15 barriers of small molecules on Ru, Rh, Ir and NiAl, derived from measurements (three are those of functionals that match molecular beams, one of them RPBE), the mean absolute error was 0.41 eV (46% of the mean size) in rev-vdW-DF2, 0.50 (55%) in r²SCAN+rVV10, 0.35 (39%) in optB88-vdW and 0.16 (18%) in RPBE. On average rev-vdW-DF2 put the 7 from the gas 0.56 eV (77%) too low, the 5 splittings on the surface 0.29 eV (31%) too low and the 3 recombinations 0.28 eV (22%) too high. In rev-vdW-DF2, 29 differences between them of over 0.2 eV (0.87 on average) were 58% off, and 86% had the right sign. So rev-vdW-DF2 missed our pass mark (0.2 eV and 25%, with differences under 50% off and 85% right in sign). RPBE met it. Trends between faces are barely tested. No measured case had a halogen, a precursor or a large ligand, or was on Mo or a silicide.", "In all 26 whole reactions that were checked against tabulated enthalpies (of metal halides, carbonyls and RuO₄), all four methods put the way from the gaseous precursor to the film too far uphill, by a mean 1.6 to 1.9 eV a molecule (47% to 57% of the mean size). Their spread doesn't show this error, and how it's shared among the steps is unknown.", "That check is of clean faces. Among spectators only two values were checked, water's binding among O on Ru and CO's barrier to burning among O on Rh (with 0.44 of a layer, against the measured 0.5), and the mean absolute error was 0.18 eV (20% of the mean size) in rev-vdW-DF2, 0.33 (37%) in r²SCAN+rVV10, 0.18 (21%) in optB88-vdW and 0.27 (30%) in RPBE. These are too few for a pass.", "A lower arrangement may exist. A fragment that is no step's reactant has seldom had such a start.", "Of 161 random states and tops on covered faces, a search twice as long from another seed found one lower by over 0.1 eV for 29 (18%), by 1.12 eV at most, and only a higher one for 25. It found one for 1 of the 2 that had none.", "In 14 random cases with no spin in the narrower cells, VASP's r²SCAN+rVV10 gave the saddles' heights over their two ends within 0.008 eV of this program's on average (1.0% of their mean size), and 0.04 eV at worst."], "outcome": "The top is a saddle that was converged on DFT's forces, with a negative curvature along its mode. DFT relaxations from its two sides gave the structures before and after it. Those could stop at 0.05 eV/Å, so either may be a shelf and no true minimum.", "top_above_the_reactants_eV": {"covered": {"rev-vdW-DF2": 1.06, "r²SCAN+rVV10": 1.24, "optB88-vdW": 1.07, "RPBE": 1.01, "range": "0.23 eV, 21% of their mean size (0.18 eV without RPBE)"}, "clean": {"rev-vdW-DF2": 0.82, "r²SCAN+rVV10": 0.97, "optB88-vdW": 0.81, "RPBE": 0.73}}, "top_above_the_free_molecule_eV": {"covered": {"rev-vdW-DF2": -0.88, "r²SCAN+rVV10": -0.95, "optB88-vdW": -0.91, "RPBE": 0.01, "range": "0.96 eV, 140% of their mean size (0.07 eV without RPBE)", "signs": "too near zero to tell"}, "clean": {"rev-vdW-DF2": -0.93, "r²SCAN+rVV10": -1.03, "optB88-vdW": -0.91, "RPBE": -0.31}}, "rise_of_the_top_from_the_clean_face_eV": {"rev-vdW-DF2": 0.06, "r²SCAN+rVV10": 0.08, "optB88-vdW": 0.0, "RPBE": 0.32, "range": "0.32 eV, 278% of their mean size (0.08 eV without RPBE)", "signs": "too near zero to tell"}, "entrance": "PET-MAD pressed the molecule through the layer onto the slab and lifted it off in several ways, and DFT relaxed only the highest point of the lowest one or two, with the height of its centre held and springs that keep its bonds from stretching far, which can raise it. A point whose layer then moved by over 0.8 Å is passed over, so the easiest way in may be lower. It lay 5.2 Å from the slab, and at -0.20 eV against the free molecule in rev-vdW-DF2. So no clear barrier over the gas was seen, but the potential may hide one further in. The layer moved by up to 0.5 Å in that relaxation, so a point further in may lie higher.", "rates": {"about": "By transition-state theory, at kT/h over the highest in free energy of the top and the two sides, with no tunnelling, diffusion or count of equivalent paths. Where two fragments meet, a constant is per site, and is to be multiplied by both coverages. The adsorbate's atoms vibrate harmonically on a rigid slab, with imaginary modes and those under 50 cm⁻¹ raised to that, which understates the entropy of what is loosely bound. They leave out the layer's own vibrations and the entropy of its arrangements. The products apart have no energy here, so no rise to them is counted.", "°C": [200, 300, 400], "forward": {"rev-vdW-DF2_zero_point_change_to_the_top_eV": -0.11, "rev-vdW-DF2_prefactor_over_the_top_at_300_°C_per_s": "1.5e+13", "log10_rate_constant_per_s": {"rev-vdW-DF2": [3.0, 4.8, 6.1], "r²SCAN+rVV10": [1.1, 3.2, 4.8], "optB88-vdW": [2.9, 4.8, 6.1], "RPBE": [3.5, 5.2, 6.5], "range": [2.4, 2.0, 1.7], "range_without_RPBE": [1.9, 1.6, 1.3]}}, "from_the_gas": {"about": "Of an ideal gas that is trapped at every collision, and then either leaves or takes this step, on 15 sites a nm². It assumes a free way to where the path begins, which may be a ready hole in the layer, so the real chance may be orders of magnitude lower.", "collisions_per_site_and_s_at_10_Pa": [8600.0, 7800.0, 7200.0], "log10_chance_per_collision_if_the_way_in_is_free": {"rev-vdW-DF2": [0.0, 0.0, 0.0], "r²SCAN+rVV10": [0.0, 0.0, 0.0], "optB88-vdW": [0.0, 0.0, 0.0], "RPBE": [-4.6, -4.6, -4.5], "range": [4.6, 4.6, 4.5], "range_without_RPBE": [0.0, 0.0, 0.0]}}}, "in_rev-vdW-DF2": {"apart": {"AlH3(N(CH3)3)*": "Al to 4 Al and 1 Cu; H to 1 Al (×3)"}, "along_the_path": {"before": {"eV_against_the_top_on_the_structures_mesh": -1.06, "parting_Al1–N6_Å": 2.08, "bonded": "Al to 4 Al and 1 Cu; H to 1 Al (×3)"}, "top": {"eV_against_the_top_on_the_structures_mesh": 0.0, "parting_Al1–N6_Å": 3.44, "bonded": "Al to 4 Al and 1 Cu; H to 1 Al (×3)"}, "after": {"eV_against_the_top_on_the_structures_mesh": -0.25, "parting_Al1–N6_Å": 3.82, "bonded": "Al to 4 Al and 1 Cu; N to 1 Al; H to 1 Al (×3)"}}, "at_the_top": {"bonds_to_the_slab_Å": {"Al1–Cu(s)": [2.44], "Al1–Al(s)": [2.74, 2.74, 2.74, 2.75], "H15–Al(s)": [1.79], "H16–Al(s)": [1.83], "H17–Al(s)": [1.79]}, "own_bonds_Å": {"C2–N6": 1.46, "N6–C7": 1.46, "N6–C11": 1.46, "Al1–H15": 1.75, "Al1–H16": 1.72, "Al1–H17": 1.77}, "bader_charge_e": -0.73, "bader_charges_e": {"Al1": 1.68, "C2": 0.33, "N6": -0.98, "C7": 0.33, "C11": 0.32}, "work_function_eV": {"the_layer_alone": 4.77, "with_it": 4.44}, "wavenumbers_cm-1": "16 46 57 76 110 118 196 230 248 250 271 284 378 417 419 471 540 657 815 883 1021 1023 1035 1070 1072 1079 1090 1163 1185 1252 1256 1259 1355 1384 1389 1413 1421 1424 1429 1440 1450 1457 2846 2849 2855 2942 2944 2969 2996 3004 3016", "to_the_nearest_spectators_Å": ["H4–F(l) 2.72", "C7–F(l) 3.05"], "structure_Å": "Al1 0.00 0.00 1.16; C2 3.39 2.29 3.12; H3 3.76 3.04 2.40; H4 3.87 1.33 2.89; H5 3.70 2.61 4.14; N6 1.94 2.17 3.00; C7 1.27 3.45 3.20; H8 1.44 3.86 4.22; H9 1.64 4.18 2.46; H10 0.19 3.33 3.05; C11 1.43 1.17 3.94; H12 0.34 1.06 3.82; H13 1.91 0.20 3.75; H14 1.63 1.46 5.00; H15 1.52 -0.85 1.37; H16 -0.86 -1.46 1.45; H17 -1.49 0.88 1.54; Cu(s) -0.09 0.07 -1.28; Al(s) -2.00 1.40 -0.10; Al(s) 1.44 1.96 -0.09; Al(s) -1.61 -1.75 -0.20; Al(s) 1.78 -1.50 -0.27; F(l) 5.02 -1.13 3.15; F(l) -0.24 6.08 2.93"}}, "notes": ["Some of the clean face's values are from a cell of another width."], "doubts": ["Some of these results are doubtful; see the notes after them."], "notes_on_the_results": {"doubts": ["On a rigid slab the saddle has no imaginary mode, so its lowest one is left out of the rates."]}, "run_times": ["a search for a fragment's layers with the learned potential PET-MAD (208 atoms): 3,384 s on 16 vCPUs (AMD EPYC).", "anneals by molecular dynamics, and relaxations with a learned potential, and not DFT (138 atoms): 66 s on one shared H100.", "relaxations with a learned potential, and not DFT (138 atoms): 2 s on one shared H100.", "rev-vdW-DF2 relaxation of a slab in our DFT code, 4 runs (138 atoms): 101 to 178 s each on 16 vCPUs (AMD EPYC).", "rev-vdW-DF2 single point on a slab in our DFT code, with a search for lower electronic states, 3 runs (138 to 155 atoms): 42 to 407 s each on 16 vCPUs (AMD EPYC).", "a search for a fragment's poses with the learned potential PET-MAD (127 atoms): 2,120 s on 16 vCPUs (Intel Xeon).", "a search for a step's saddles with the learned potential PET-MAD, 2 runs (127 to 155 atoms): 2,275 to 3,357 s each on 16 vCPUs (AMD EPYC).", "a search for a fragment's poses among spectators with the learned potential PET-MAD (155 atoms): 1,742 s on 16 vCPUs (Intel Xeon).", "rev-vdW-DF2 search for a saddle and its ends in our DFT code, with the learned potential PET-MAD choosing the steps (155 atoms): 1,562 s on 16 vCPUs (AMD EPYC).", "r²SCAN+rVV10 single point on a slab in our DFT code, with a search for lower electronic states, 2 runs (138 to 155 atoms): 188 to 461 s each on 16 vCPUs (AMD EPYC, Intel Xeon).", "optB88-vdW single point on a slab in our DFT code, with a search for lower electronic states, 2 runs (138 to 155 atoms): 84 to 124 s each on 16 vCPUs (AMD EPYC, Intel Xeon).", "RPBE single point on a slab in our DFT code, with a search for lower electronic states, 2 runs (138 to 155 atoms): 66 to 67 s each on 16 vCPUs (AMD EPYC).", "rev-vdW-DF2 force constants of an adsorbate by finite differences in our DFT code, 3 runs (155 atoms): 750 to 1,045 s each on 16 vCPUs (AMD EPYC)."]}